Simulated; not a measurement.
{"formula": "C11H11BrO2S", "space_group": "Cc", "property": "effective masses", "method": {"name": "r²SCAN+rVV10 without spin–orbit coupling or phonons, as the bare bands' conductivity masses, averaged over each edge's carriers at 300 K", "program": "The DFT code and BoltzTraP2 26.3.1"}, "notes": ["A carrier's mass is the harmonic mean over directions.", "The distance to the next band is the least at one k-point, among the states within 0.1 eV of the edge.", "Values are capped at 50 mₑ. A heavier mass is only rough, and the interpolation's noise can make it far too light.", "Coordinates of k are in the reciprocal axes of the conventional cell.", "The remaining notes are on the crystal's structure and ground state.", "In a crystal of molecules, the gap in r²SCAN+rVV10 was typically 35 to 45% narrower than by G₀W₀ in our tests."], "caution": "Some of these results are doubtful; see the notes after them.", "values": {"electron_mass_mₑ": 4.9, "electron_masses_by_direction_mₑ": {"at 9° from c": 3.0, "along b": 5.9, "at 9° from the normal to the bc plane": 9.2}, "electron_density_of_states_mass_mₑ": 6.5, "effective_density_of_conduction_states_at_300_K_per_cm3": 4.2e+20, "conduction_bottom_at": "zone-boundary point k = (0.5, 0.5, 0)", "distance_to_the_next_conduction_band_eV": 0.0, "hole_mass_mₑ": 6.4, "hole_masses_by_direction_mₑ": {"along b": 2.5, "at 7° from [101]": 16, "at 20° from [10−1]": "over 50"}, "hole_density_of_states_mass_mₑ": 8.5, "effective_density_of_valence_states_at_300_K_per_cm3": 6.2e+20, "valence_top_at": "zone-boundary point k = (0.5, 0.5, −0.5)", "distance_to_the_next_valence_band_eV": 0.0}, "structure": {"cell": {"a": 16.711, "b": 5.011, "c": 13.472, "beta": 106.38}, "sites": [["C", "4a", 0, 0.0305, 0], ["C", "4a", 0.0091, 0.3447, 0.8663], ["C", "4a", 0.0349, 0.1014, 0.6024], ["C", "4a", 0.0429, 0.2291, 0.9634], ["C", "4a", 0.2356, 0.0774, 0.8751], ["C", "4a", 0.2944, 0.3472, 0.5954], ["C", "4a", 0.3022, 0.2631, 0.8695], ["C", "4a", 0.3103, 0.4391, 0.7955], ["C", "4a", 0.389, 0.4264, 0.3355], ["C", "4a", 0.4236, 0.4605, 0.9331], ["C", "4a", 0.4323, 0.2258, 0.3002], ["H", "4a", 0.0317, 0.3185, 0.5948], ["H", "4a", 0.0997, 0.0423, 0.6358], ["H", "4a", 0.1039, 0.2883, 0.0113], ["H", "4a", 0.1807, 0.1109, 0.8101], ["H", "4a", 0.2194, 0.1046, 0.9477], ["H", "4a", 0.2558, 0.1289, 0.3717], ["H", "4a", 0.2585, 0.3885, 0.5158], ["H", "4a", 0.298, 0.1326, 0.6094], ["H", "4a", 0.3556, 0.4408, 0.6127], ["H", "4a", 0.4074, 0.1308, 0.2258], ["H", "4a", 0.4998, 0.4534, 0.1567], ["O", "4a", 0.2317, 0.2158, 0.1546], ["O", "4a", 0.3711, 0.2702, 0.9532], ["S", "4a", 0.2357, 0.4888, 0.6758], ["Br", "4a", 0.0732, 0.3901, 0.3219]], "relaxed_in": "r²SCAN+rVV10", "starting_structure": "a measured one from the Crystallography Open Database"}, "ground_state": {"method": "r²SCAN+rVV10", "program": "dft", "energy_above_hull_meV_per_atom": 218, "magnetic_order": "none"}, "notes_on_the_results": {"notes": ["Holes, whose edge lies at the zone-boundary point k = (0.5, 0.5, −0.5): 2.52 mₑ along b, 15.6 at 7° from [101] and 120 at 20° from [10−1], with a harmonic mean of 6.39. Their density-of-states mass, with all bands and valleys, is 8.49 mₑ. At the edge's own wavevector, the next band lies 0.05 eV lower. Among the states within 0.1 eV of the edge, that vertical distance falls to zero.", "HSE06 puts the valence top at zone-boundary point k = (0.5, 0.5, 0), so the holes' masses may differ from these.", "The remaining notes are on the crystal's structure and ground state.", "Its volume ends 5% smaller than in the measured structure from which it began. The calculation leaves out thermal and zero-point expansion."], "on_the_method": {"known_error": "We have no test on crystals of molecules or on bands as narrow as its electrons' and holes', whose masses depend strongly on the functional, and whose real carriers often hop as small polarons."}}, "run_times": {"this_property": ["r²SCAN+rVV10 single point with band energies, 5 runs (52 atoms, 25 k-points): from 32 s (bands at 36 k-points) to 2.4 min (bands at 320 k-points) on 16 vCPUs (Intel Xeon), summing to 8.1 min.", "BoltzTraP2, band interpolation and Boltzmann transport (52 atoms, 8 bands, 398 irreducible k-points): 5 s on 4 vCPUs (AMD EPYC).", "Together these used 2.2 vCPU-hours."]}}